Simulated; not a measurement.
{"formula": "Sc6NbO12", "space_group": "R-3", "property": "a calculation that gave no result", "of": {"calculation": "magnetocrystalline anisotropy", "settings": {"functional": "r2SCAN", "self-consistent": false}}, "method": {"name": "magnetocrystalline anisotropy, for the crystal as relaxed in r²SCAN", "program": "dft"}, "notes": ["The remaining notes are on the crystal's structure and ground state.", "Without a U, r²SCAN can turn an insulating oxide or halide with moments into a metal.", "r²SCAN can give a metal moments that are too large, or that the real one lacks, and can choose the wrong order."], "caution": "The crystal's structure or ground state is in some doubt; see the notes after the results.", "structure": {"cell": {"a": 9.28, "c": 8.731}, "sites": [["Sc", "18f", 0.0352, 0.2516, 0.642], ["Nb", "3a", 0, 0, 0], ["O", "18f", 0.0263, 0.1935, 0.8803], ["O", "18f", 0.026, 0.2146, 0.394]], "relaxed_in": "r²SCAN", "starting_structure": "a calculated one from the Alexandria database"}, "ground_state": {"method": "r²SCAN", "program": "dft", "energy_above_hull_meV_per_atom": 72, "magnetic_order": "ferromagnetic", "kind_of_order_is_decided_in_this_method": false}, "notes_on_the_results": {"notes": ["The anisotropy is not settled, since in r²SCAN the moments shrink to 0.08 μB or less, from 0.09 in the ground state.", "The remaining notes are on the crystal's structure and ground state.", "The magnetic order is undecided, since no order with opposed spins was tried.", "The ground state's Fermi level lies about 0.2 eV below a gap of about 4.0 eV, with 1 hole between them for every 19 atoms."]}, "run_times": {"this_calculation": ["r²SCAN single point with force-theorem magnetic anisotropy (19 atoms, 160 k-points, spin-polarised): 44 s on 16 vCPUs (AMD EPYC)."]}}